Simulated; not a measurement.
{"formula": "Re3B", "space_group": "Cmcm", "property": "the elastic constants, and the bulk, shear and Young's moduli", "method": {"name": "small strains, starting from the crystal as relaxed in r²SCAN", "program": "our DFT code", "run_in": "r²SCAN", "as_run": ["Our DFT code strained the relaxed crystal, in r²SCAN."], "by_quantity": ["elastic constant C₁₁, elastic constant C₁₂, elastic constant C₁₃, elastic constant C₃₃, elastic constant C₄₄, elastic constant C₆₆: r²SCAN; from a calculation that gave no moduli"], "in_general": "The cell is strained slightly along each independent direction, its atoms are relaxed, and the elastic constants are read from the stresses, in the ground state's own method and magnetic order. The moduli are Hill's means for a dense polycrystal at 0 K. They say how a perfect crystal gives at first, and nothing of when it yields or breaks. Our DFT code, VASP or ABINIT gives the forces and stresses, and our own scripts fit the constants to them. Outside our DFT code they also relax the atoms, and they correct VASP's stress for its cutoff.", "caveats": ["This is the usual orthorhombic Re₃B. A monoclinic form has been made under high pressure, of which we have no coordinates."]}, "notes": ["Our DFT code strained the relaxed crystal, in r²SCAN."], "caution": "Some of these results are doubtful; see the notes after them.", "structure": {"cell": {"a": 2.897, "b": 9.341, "c": 7.279}, "sites": [["Re", "4c", 0, 0.0754, 0.25], ["Re", "8f", 0, 0.3665, 0.0646], ["B", "4c", 0, 0.7542, 0.25]], "relaxed_in": "r²SCAN", "starting_structure": "a measured one from the Crystallography Open Database"}, "values": {"bulk_modulus_in_GPa": null, "shear_modulus_in_GPa": null, "Young's_modulus_in_GPa": null}, "notes_on_the_results": {"notes": ["Elastic constants in GPa (atoms relaxed under strains of about 2%, x along a and y in the plane of a and b): C₁₁ = 619, C₁₂ = 280, C₁₃ = 278, C₂₂ = 620, C₂₃ = 292, C₃₃ = 595, C₄₄ = −19.0, C₅₅ = 261, C₆₆ = 242.", "The crystal is mechanically unstable, and has no moduli: the strain ε₄ lowers its energy.", "A strain moves atoms by up to 0.09 Å, so a constant may depend on the strain's size."], "on_the_method": {"caveats": ["The crystal is mechanically unstable, and has no moduli: the strain ε₄ lowers its energy."]}}, "run_times": {"this_calculation": ["Our DFT code, r²SCAN relaxation in a fixed cell for the elastic constants, 7 runs (8 atoms, 5,290 k-points): from 49 s (4 steps) to 4.6 min (6 steps) on 16 vCPUs (AMD EPYC), summing to 18 min.", "Our DFT code, r²SCAN single point for the elastic constants (8 atoms, 5,290 k-points): 14 s on 16 vCPUs (AMD EPYC).", "Together these used 4.8 vCPU-hours."]}}